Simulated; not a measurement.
{"formula": "Zr3Cu4", "space_group": "I4/mmm", "property": "Bader charges", "method": {"name": "r²SCAN, with Bader's analysis of the density", "program": "our DFT code", "known_error": "In our tests on over 100 crystals, our DFT code's and VASP's mean charges of an element differed by 0.01 e in the median, and by about 0.3 e at most, in perchlorates, where our DFT code's match a calculation with all the electrons."}, "notes": ["Sites are numbered by element in the order of the structure's list, and are given only where an element's atoms differ by 0.05 e or more.", "A Bader charge is not an oxidation state: in a salt it's usually smaller, and in an alloy it also counts how the atoms share the space.", "Our own script averages the atoms' charges, and gives any maximum of the density on a bond between two like atoms of a non-metal or metalloid to those atoms.", "Electrons between the atoms, as in an electride, count as an atom's unless the density has a maximum there."], "caution": "The crystal's structure or ground state is in some doubt; see the notes after the results.", "values": {"mean_charges_e": {"Zr": 1.05, "Cu": -0.72}, "charges_of_unlike_sites_e": {"Zr1": 1.38, "Zr2": 0.89}, "mean_basin_volumes_Å3": {"Zr": 16.4, "Cu": 16.1}, "electrons_outside_the_atoms_per_formula_unit": 0.29}, "structure": {"cell": {"a": 3.298, "c": 21.187}, "sites": [["Zr", "2a", 0, 0, 0], ["Zr", "4e", 0, 0, 0.298], ["Cu", "4e", 0, 0, 0.1284], ["Cu", "4e", 0, 0, 0.4287]], "relaxed_in": "r²SCAN", "starting_structure": "a calculated one from the Alexandria database"}, "ground_state": {"method": "r²SCAN", "program": "our DFT code", "energy_above_hull_meV_per_atom": 54, "magnetic_order": "ferromagnetic", "kind_of_order_is_decided_in_this_method": false}, "notes_on_the_results": {"notes": ["The density has maxima away from the nuclei, whose 0.29 electrons per formula unit belong to no atom.", "The remaining notes are on the crystal's structure and ground state.", "The magnetic order is undecided, since the lowest states are too close to rank with confidence. DFT often gives a metal weak moments that the real one lacks, so this one's may not be real."]}, "run_times": {"this_property": ["Our DFT code, r²SCAN single point with Bader charges (7 atoms, 1,024 k-points, spin-polarised): 1.7 min on 4 vCPUs (AMD EPYC)."]}}